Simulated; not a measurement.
{"formula": "BaSn2GeBr8", "space_group": "P2/m", "property": "relaxed structure and formation energy", "method": {"name": "r²SCAN+rVV10", "program": "dft"}, "notes": ["A learned potential took the relaxation's first steps, and DFT finished it. No distortion of lower symmetry was looked for, except any that an order of spins or orbitals brings, so the crystal may be unstable against one.", "The values with spin–orbit coupling rest on a further run, with no atom moved. All the others leave it out.", "The hull is built from a list of measured and predicted phases of these elements, in the same method. Most of those were relaxed by a learned potential and then loosely by DFT, which in a few left the potential's cell as it was.", "A label such as Br1 counts that element's sites, in the structure's order.", "Our list of phases has no other structure of this formula, so none was compared.", "The gap of a halide in r²SCAN+rVV10 is typically 25 to 35% too narrow, by our tests."], "values": {"formation_energy_eV_per_atom": -1.115, "energy_above_hull_meV_per_atom": 81, "cohesive_energy_eV_per_atom": 3.2, "band_gap_eV": 1.95, "gap_is_direct": false, "least_direct_gap_eV": 2.42, "density_g_per_cm3": 4.31, "volume_Å3_per_atom": 34.91, "magnetic_order": "none", "formation_energy_with_spin_orbit_eV_per_atom": -1.108, "band_gap_with_spin_orbit_eV": 1.9, "least_direct_gap_with_spin_orbit_eV": 2.36, "dimensions_of_bonding": 3, "is_polar": false, "nearest_neighbours_Å": {"Ge–Br": 2.79, "Sn–Br": 2.96, "Ba–Br": 3.17}, "neighbours": {"Ba": "6 Br (2 at 3.17 and 4 at 3.19 Å) [BaBr₆ octahedron, angles 77 to 103°]", "Sn": "6 Br (2 at 2.96 and 4 at 2.99 Å) [SnBr₆ octahedron, angles 77 to 96°]", "Ge": "6 Br (4 at 2.79 and 2 at 2.84 Å) [GeBr₆ octahedron]", "Br1": "2 Sn at 2.99 Å and 1 Ba at 3.17 Å", "Br2": "1 Ge at 2.84 Å and 2 Sn at 2.99 Å", "Br3": "1 Ge at 2.79 Å, 1 Sn at 2.96 Å and 1 Ba at 3.19 Å"}, "lowest_mixture_of_other_formulas": [{"formula": "SnBr2", "space_group": "Pnma", "share_of_atoms": 0.5, "formation_energy_eV_per_atom": -0.832, "structure_is_from": "the Materials Project"}, {"formula": "BaBr2", "space_group": "Pnma", "share_of_atoms": 0.25, "formation_energy_eV_per_atom": -2.556, "structure_is_from": "the Materials Project"}, {"formula": "GeBr2", "space_group": "P2_1/c", "share_of_atoms": 0.25, "formation_energy_eV_per_atom": -0.563, "structure_is_from": "the Materials Project"}], "energy_above_that_mixture_meV_per_atom": 81}, "structure": {"cell": {"a": 6.759, "b": 8.882, "c": 6.979, "beta": 90.54}, "sites": [["Ba", "1a", 0, 0, 0], ["Sn", "2l", 0.5, 0.264, 0.5], ["Ge", "1b", 0, 0.5, 0], ["Br", "2m", 0.2588, 0, 0.6228], ["Br", "2n", 0.2356, 0.5, 0.6654], ["Br", "4o", 0.2525, 0.28, 0.1491]], "relaxed_in": "r²SCAN+rVV10", "before_relaxation": {"source": "a calculated one from the Alexandria database", "space_group": "P2/m", "cell": {"a": 6.9, "b": 9.07, "c": 7.153, "beta": 90.63}, "sites": [["Ba", "1a", 0, 0, 0], ["Sn", "2l", 0.5, 0.2642, 0.5], ["Ge", "1b", 0, 0.5, 0], ["Br", "2m", 0.2744, 0, 0.6383], ["Br", "2n", 0.2523, 0.5, 0.6785], ["Br", "4o", 0.2365, 0.2797, 0.1634]]}}, "notes_on_the_results": {"notes": ["Through its 6 Br, Ba shares edges with 2 Ge, and corners with 8 Sn. Through its 6 Br, Sn shares edges with 2 Sn, and corners with 4 Ba and 4 Ge. Through its 6 Br, Ge shares edges with 2 Ba, and corners with 8 Sn.", "The formation energy is relative to bcc Ba, grey Sn, diamond Ge and solid Br₂.", "No moments survive from a start with parallel spins.", "The band gap is indirect, from the zone-boundary point k = (0, 0.5, 0) to a point near k = (0.2, 0, −0.03). The least direct gap lies at Γ. Here k is in the reciprocal axes of the conventional cell."], "on_the_method": {"known_error": "On compounds with a large volume per atom in our tests, it missed measured formation enthalpies by 0.06 eV per atom and volumes by 1.7% on average. Its competing phases and elements may have used any of our builds. Put on one zero, their energies agreed within 0.13 meV per atom in nine of ten, but about one magnetic run in fifty ended in another state."}}, "run_times": {"relaxation_and_ground_state": ["The learned potential PET-MAD, first guess at the structure, which DFT may not use (12 atoms): 17 s on 4 vCPUs (AMD EPYC).", "r²SCAN+rVV10 single point, 2 runs (12 atoms): 11 s (16 k-points) and 19 s (24 k-points, spin-polarised) on 4 vCPUs (Intel Xeon).", "r²SCAN+rVV10 single point (12 atoms, 96 k-points): 24 s on 16 vCPUs (Intel Xeon).", "r²SCAN+rVV10 relaxation (12 atoms, 24 k-points, 6 steps): 14 s on 16 vCPUs (Intel Xeon).", "r²SCAN+rVV10 single point with band energies, 2 runs (12 atoms, 24 k-points): 9 s (bands at 30 k-points) and 17 s (bands at 72 k-points) on 16 vCPUs (Intel Xeon).", "r²SCAN+rVV10 single point with band energies, 2 runs (12 atoms, 24 k-points): 12 s (bands at 10 k-points) and 14 s (bands at 20 k-points) on 4 vCPUs (Intel Xeon).", "r²SCAN+rVV10+SOC single point with band energies (12 atoms, 16 k-points, bands at 12 k-points): 18 s on 16 vCPUs (Intel Xeon).", "Together these used 27 vCPU-minutes."]}}